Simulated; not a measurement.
{"formula": "La2Ni2Ge3", "space_group": "Cmcm", "property": "electric field gradients and quadrupole couplings", "method": {"name": "r²SCAN", "program": "our DFT code", "known_error": "In our tests on 74 crystals, 83 quadrupole couplings of various elements lay typically 10% from the measured ones, and within 25% four times in five, though small ones can be far off."}, "notes": ["The gradients are for atoms at rest. Vzz is the tensor's principal value of largest size. A coupling is the size of eQVzz/h, for the isotope's tabulated quadrupole moment Q (Stone, IAEA, INDC(NDS)-0833, 2021). A site's number counts its element's sites in the structure's order.", "The gradient at Ni is less sure than the known error says. In our repeats of gradients over 0.3 × 10²¹ V/m² that passed our other checks, our DFT code's and VASP's sizes differed by over a quarter at 17 of 48 sites of Ni and 12 of 44 of Ir, against 4% of all others."], "caution": "Some of these results are doubtful; see the notes after them.", "structure": {"cell": {"a": 4.366, "b": 18.402, "c": 6.858}, "sites": [["La", "4c", 0, 0.0529, 0.25], ["La", "4c", 0, 0.8387, 0.25], ["Ni", "8f", 0, 0.3008, 0.5556], ["Ge", "4c", 0, 0.2224, 0.25], ["Ge", "8f", 0, 0.4346, 0.0644]], "relaxed_in": "r²SCAN", "starting_structure": "a calculated one from the Alexandria database"}, "values": {"sites": {"La1": {"Vzz_1e21_V_per_m2": -5.67, "asymmetry": 0.33, "Vzz_axis": "along c", "isotope": "139La", "quadrupole_coupling_size_MHz": 28.3, "highest_NQR_line_MHz": 5.99}, "La2": {"Vzz_1e21_V_per_m2": 5.83, "asymmetry": 0.09, "Vzz_axis": "along c", "isotope": "139La", "quadrupole_coupling_size_MHz": 29.0, "highest_NQR_line_MHz": 6.21}, "Ni": {"Vzz_1e21_V_per_m2": -2.08, "asymmetry": 0.18, "isotope": "61Ni", "quadrupole_coupling_size_MHz": 8.16, "highest_NQR_line_MHz": 4.1}, "Ge1": {"Vzz_1e21_V_per_m2": -2.96, "asymmetry": 0.56, "isotope": "73Ge", "quadrupole_coupling_size_MHz": 14.0, "highest_NQR_line_MHz": 2.28}, "Ge2": {"Vzz_1e21_V_per_m2": -10.6, "asymmetry": 0.3, "isotope": "73Ge", "quadrupole_coupling_size_MHz": 50.4, "highest_NQR_line_MHz": 8.33}}}, "ground_state": {"method": "r²SCAN", "program": "our DFT code", "energy_above_hull_meV_per_atom": 114, "magnetic_order": "none"}, "notes_on_the_results": {"notes": ["At Ni, Ge1 and Ge2, a coarser mesh of k-points may change the gradient by up to a quarter, or by 0.04 × 10²¹ V/m² where it is small."]}, "run_times": {"this_property": ["Our DFT code, r²SCAN single point with electric field gradients, 2 runs (14 atoms): 32 s (360 k-points) and 45 s (756 k-points) on 16 vCPUs (Intel Xeon)."]}}